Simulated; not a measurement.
{"formula": "Hf3Ni4Sb2As2", "space_group": "I-42m", "property": "Mössbauer parameters", "of": {"nucleus": "121Sb"}, "method": {"name": "r²SCAN", "program": "dft", "known_error": "In our tests its isomer shifts missed 16 measured ones by 0.5 mm/s on average, and its quadrupole couplings missed 83 measured ones of various elements, three of them Sb's, by 10% in the median."}, "notes": ["The parameters are for atoms at rest. Velocities are for the γ ray of 37.13 keV. The coupling is eQVzz, for the ground level's tabulated quadrupole moment Q of −543 mb (Stone, IAEA, INDC(NDS)-0833, 2021).", "The isomer shift is against InSb, from the density at the nucleus by a straight line that is fitted to the measured shifts of 16 sites. In our tests that line put InSb itself at +0.47 mm/s, and not at zero. How well it ranks similar crystals hasn't been tested.", "Spin–orbit coupling is left out, which can move the gradients at and beside Hf and Sb. In our tests it moved some heavy elements' by next to nothing, and Bi's in Bi₂Se₃ by over half."], "caution": "The crystal's structure or ground state is in some doubt; see the notes after the results.", "values": {"sites": {"Sb": {"isomer_shift_mm_per_s": 2.43, "quadrupole_coupling_mm_per_s": 4.3, "Vzz_1e21_V_per_m2": -9.8, "asymmetry": 0.55, "Vzz_axis": "at right angles to c"}}}, "structure": {"cell": {"a": 5.969, "c": 11.409}, "sites": [["Hf", "2a", 0, 0, 0], ["Hf", "4d", 0, 0.5, 0.25], ["Ni", "8i", 0.2431, 0.2431, 0.1229], ["Sb", "4e", 0, 0, 0.2647], ["As", "4c", 0, 0.5, 0]], "relaxed_in": "r²SCAN", "starting_structure": "a calculated one from the Open Quantum Materials Database"}, "ground_state": {"method": "r²SCAN", "program": "dft", "energy_above_hull_meV_per_atom": 49, "magnetic_order": "none"}, "notes_on_the_results": {"notes": ["By Löwdin's projections, Sb's valence shell holds 1.50 s and 3.73 p electrons, of which the p orbital along the axis of Vzz holds 1.29 electrons, and the two across it 1.22 each on average. These counts move charge from anions to cations, so they compare only between sites with like neighbours, and to about 0.03 electron. In our tests an imbalance of under 0.2 electron followed the gradient poorly. In a few test crystals an s electron was worth about −19 mm/s of shift, and a p electron +1.", "The remaining notes are on the crystal's structure and ground state.", "Without spin–orbit coupling, a narrow gap in r²SCAN of a compound of Sb, Te, Hg or Tl can be too wide as well as too narrow."]}, "run_times": {"this_property": ["r²SCAN single point with electric field gradients (11 atoms, 200 k-points): 23 s on 4 vCPUs (AMD EPYC).", "r²SCAN single point (11 atoms, 200 k-points): 32 s on 4 vCPUs (AMD EPYC).", "Together these used 3.7 vCPU-minutes."]}}